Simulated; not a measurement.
{"formula": "SrYSe2F", "space_group": "P4/nmm", "property": "relaxed structure and formation energy", "method": {"name": "r²SCAN", "program": "dft", "known_error": "On compounds other than oxides and halides in our tests, it missed measured formation enthalpies by 0.06 eV per atom and volumes by 1.6% on average. Its competing phases and elements may have used any of our builds. Put on one zero, their energies agreed within 0.13 meV per atom in nine of ten, but about one magnetic run in fifty ended in another state."}, "notes": ["A learned potential took the relaxation's first steps, and DFT finished it. No distortion of lower symmetry was looked for, except any that an order of spins or orbitals brings, so the crystal may be unstable against one.", "The hull is built from a list of measured and predicted phases of these elements, in the same method. Most of those were relaxed by a learned potential and then loosely by DFT, which in a few left the potential's cell as it was.", "In our tests the cohesive energies of 22 transition metals missed by 0.4 eV per atom on average, and a compound carries its elements' errors in proportion.", "A label such as Se1 counts that element's sites, in the structure's order.", "Our list of phases has no other structure of this formula, so none was compared."], "caution": "Some of these results are doubtful; see the notes after them.", "values": {"formation_energy_eV_per_atom": -2.798, "energy_above_hull_meV_per_atom": 93, "cohesive_energy_eV_per_atom": 5.17, "band_gap_eV": 0.38, "gap_is_direct": false, "least_direct_gap_eV": 0.4, "density_g_per_cm3": 4.83, "volume_Å3_per_atom": 24.29, "magnetic_order": "none", "dimensions_of_bonding": 3, "is_polar": false, "nearest_neighbours_Å": {"Sr–F": 2.49, "Y–Se": 2.6}, "neighbours": {"Sr": "4 F at 2.49 Å and 4 Se at 3.24 Å", "Y": "6 Se (1 at 2.60, 4 at 2.94 and 1 at 3.07 Å) [YSe₆ octahedron, uneven bonds, angles 81 to 99°]", "Se1": "5 Y (4 at 2.94 and 1 at 3.07 Å)", "Se2": "1 Y at 2.60 Å and 4 Sr at 3.24 Å", "F": "4 Sr at 2.49 Å"}, "lowest_mixture_of_other_formulas": [{"formula": "SrY2Se4", "space_group": "Pnma", "share_of_atoms": 0.467, "formation_energy_eV_per_atom": -2.273, "structure_is_from": "the Materials Project"}, {"formula": "YF3", "space_group": "Pnma", "share_of_atoms": 0.267, "formation_energy_eV_per_atom": -4.486, "structure_is_from": "the Materials Project"}, {"formula": "SrSe", "space_group": "Fm-3m", "share_of_atoms": 0.267, "formation_energy_eV_per_atom": -2.376, "structure_is_from": "the Materials Project"}], "energy_above_that_mixture_meV_per_atom": 93}, "structure": {"origin_choice": 2, "cell": {"a": 4.103, "c": 14.429}, "sites": [["Sr", "2c", 0.25, 0.25, 0.0973], ["Y", "2c", 0.25, 0.25, 0.6223], ["Se", "2c", 0.25, 0.25, 0.4094], ["Se", "2c", 0.25, 0.25, 0.8025], ["F", "2a", 0.75, 0.25, 0]], "relaxed_in": "r²SCAN", "before_relaxation": {"source": "a calculated one from the Alexandria database", "space_group": "P4/nmm", "origin_choice": 2, "cell": {"a": 4.121, "c": 14.595}, "sites": [["Sr", "2c", 0.25, 0.25, 0.0984], ["Y", "2c", 0.25, 0.25, 0.6211], ["Se", "2c", 0.25, 0.25, 0.4101], ["Se", "2c", 0.25, 0.25, 0.8007], ["F", "2a", 0.75, 0.25, 0]]}}, "notes_on_the_results": {"notes": ["With a gap as narrow as this crystal's, r²SCAN can put the wrong valley lowest, as it does in Ge.", "Through its 4 Se and 4 F, Sr shares faces with 4 Sr, edges with 4 Sr, and corners with 4 Sr and 4 Y. Through its 6 Se, Y shares edges with 8 Y, and corners with 4 Sr and 4 Y (Y–Se–Y 162°).", "The formation energy is relative to fcc Sr (ferromagnetic in r²SCAN, unlike the real metal; the moments lower that metal by about 8 meV per Sr atom), hcp Y (ferromagnetic in r²SCAN, unlike the real metal; the moments lower that metal by about 40 meV per Y atom), trigonal Se and F₂ molecules.", "No moments survive from a start with parallel spins.", "The band gap is indirect, from a point near k = (0.33, 0, 0) to Γ. The least direct gap lies at Γ. Here k is in the reciprocal axes of the conventional cell.", "In r²SCAN, a gap as narrow as this crystal's is often half the real one, or less."]}, "run_times": {"relaxation_and_ground_state": ["The learned potential PET-MAD, first guess at the structure, which DFT may not use (10 atoms): 11 s on 4 vCPUs (AMD EPYC).", "r²SCAN single point, 5 runs (10 atoms): from 9 s (50 k-points, light settings) to 25 s (256 k-points) on 4 vCPUs (AMD EPYC), summing to 74 s.", "r²SCAN relaxation (10 atoms, 72 k-points, 4 steps): 16 s on 4 vCPUs (AMD EPYC).", "r²SCAN single point with band energies, 2 runs (10 atoms, 128 k-points): 15 s (bands at 14 k-points) and 38 s (bands at 79 k-points) on 4 vCPUs (AMD EPYC).", "Together these used 10 vCPU-minutes."]}}